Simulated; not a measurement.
{"formula": "ZnAl2S4", "space_group": "Fd-3m", "property": "point defect", "of": {"defect": "Eu on Zn's site"}, "method": {"name": "HSE06 supercell at one k-point, with the atoms held where r²SCAN left them after a search in PBEsol, and corrected for its size", "program": "VASP 6.6.1, with our DFT code for the band gap and the permittivities, and pydefect 0.10.1 for the correction", "known_error": "Levels of a 4f shell weren't checked against measurement, but in r²SCAN Eu's lay 1.1 and 2.9 eV nearer the valence band, in two crystals, than an empirical model of spectra puts them."}, "notes": ["Where Eu has a partly filled d or f shell, its levels are less sure, since its structures and spins are r²SCAN's, and a hybrid too can misplace such a shell. Spin–orbit coupling is left out, though it is strong in the f shell of Eu.", "Each charge's spin was set by Hund's rule. Only the nearest neighbours are listed, so longer bonds may be left out.", "The remaining notes are on the crystal's structure and ground state.", "The gap in r²SCAN is typically 20 to 30% too narrow, by our tests."], "caution": "Some of these results are doubtful; see the notes after them.", "structure": {"origin_choice": 2, "cell": {"a": 10.017}, "sites": [["Zn", "8a", 0.125, 0.125, 0.125], ["Al", "16d", 0.5, 0.5, 0.5], ["S", "32e", 0.2593, 0.2593, 0.2593]], "relaxed_in": "r²SCAN", "starting_structure": "a measured one from the Crystallography Open Database"}, "values": {"host_band_gap_eV": 3.43, "stable_charges": [1, 0], "transition_levels": [{"charges": "+1/0", "above_valence_band_eV": 0.95, "below_conduction_band_eV": 2.48}]}, "ground_state": {"method": "r²SCAN", "program": "our DFT code", "energy_above_hull_meV_per_atom": 0, "magnetic_order": "none"}, "notes_on_the_results": {"notes": ["Charges from +3 to −1 were calculated, in a supercell of 56 atoms whose images lie 10.0 Å apart. There, at one mean-value k-point, away from Γ, VASP relaxed 18 defect structures with PBEsol, and then, with r²SCAN, the best at each charge that the defect held. A relaxation stops, often at its first step in the second functional, once it is predicted to gain under 4 meV more in the first or 8 meV in the second, and that gain is counted. One that runs out of steps may have up to 50 meV left. The size correction (after Kumagai and Oba) uses a static permittivity of 10.6.", "VASP then ran HSE06 on two of the defect's structures and on the perfect cell, with the atoms held. Those are the states that were stable in r²SCAN or might become so, and the hybrid hasn't tested any other charge. The valence-band top is the perfect cell's highest level, moved by r²SCAN's step from its k-point to the true top, and the gap of 3.4 eV is HSE06's by our DFT code.", "As the Fermi level rises through the gap, the defect's charge goes from +1 to 0. (+1/0) lies 0.95 eV above the valence-band top and 2.48 eV below the conduction-band bottom. No negative state was found to be stable in the gap.", "Counting from the valence-band top, the study from r²SCAN's energies, in the same gap, has (+1/0) at 1.21 eV.", "At a charge of +1, with six unpaired electrons and 97% of the atoms' spin on one Eu, it has 6 S at 2.56 to 2.91 Å and 1 Zn at 3.08 Å, where Zn had 4 S at 2.33 Å (of which 1 S is now 3.69 Å away), and lies 1.5 Å off the site. At a charge of 0, with seven unpaired electrons and 99% of the atoms' spin on one Eu, it has 4 S at 2.60 to 2.63 Å, where Zn had 4 S at 2.33 Å.", "HSE06 often makes so wide a gap too narrow, by a few tenths of an eV or, in the widest, by over 2 eV, so levels may lie further from one edge or both than is given, and one just inside the true gap may be missed."]}, "run_times": {"this_property": ["Our DFT code, r²SCAN single point (14 atoms, 4×4×4 k-mesh): 5 s on 4 vCPUs (Intel Xeon).", "Our DFT code, HSE06 single point with band energies (14 atoms, 4×4×4 k-mesh, bands at 1 k-point): 45 s on 16 vCPUs (Intel Xeon).", "Our DFT code, r²SCAN single point with band energies (14 atoms, 4×4×4 k-mesh, bands at 4 k-points): 5 s on 4 vCPUs (Intel Xeon).", "Our DFT code, r²SCAN DFPT Γ-point phonons, permittivity and Born charges with their ground state (14 atoms, 4×4×4 k-mesh, further k-points of its own for the field's response): 23 s on 16 vCPUs (Intel Xeon).", "pydefect, finite-size charge corrections, 20 runs: 2 to 3 s each on 4 vCPUs, summing to 50 s.", "Its runs, timed or not, include those on the perfect crystal, and the semilocal search for the defect's structures."]}}